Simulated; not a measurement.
{"material": "amorphous B₀.₆Si₀.₄O₁.₄₆N₀.₁₆ on 4H-SiC", "family": "amorphous insulators on GaN and silicon carbide", "design": {"channel": "4H-SiC", "host": "B", "guest": "Si", "share": 0.4, "nitrogen": 0.1}, "what": "one periodic stack of amorphous B₀.₆Si₀.₄O₁.₄₆N₀.₁₆ and 4H-SiC(0001), with two interfaces", "formula": "B27C120H24N9O75Si138", "method": "Quenched from the melt with the learned potential PET-MAD, and partly relaxed in r²SCAN with the channel's inner planes held. The barriers use this stack's line-up, HSE06 edges for the channel, and dielectric-dependent PBE0 edges for the vibrating glass. The channel is two mirrored halves, whose backs are capped with hydrogen and face each other across a gap.", "check_against_measurements": {"summary": "Barriers for holes were compared with 18 photoemission values from three groups, mostly of simple oxides on GaN. A change of insulator within one group's values was 0.63 eV off, against 1.03 eV for predicting no change, but among the metal oxides alone it was hardly better than predicting no change. Barriers for electrons failed the same check (1.6 eV off, no better than no change), and oxynitrides, the interface's own dipole and the other properties are unchecked.", "properties": {"barrier for holes": {"bar": "missed, with an error in a change of 0.63 eV, where 0.5 was allowed and predicting no change gives 1.03", "least_change_taken_as_resolved": "0.65 eV"}}, "failed": {"barrier for electrons": "an error in a change of 1.63 eV, against a bar of 0.50 and 1.60 for predicting no change"}}, "known_limit": "Against 12 measured cases on GaN and SiC, ten of this method's conduction edges were within about 0.8 eV, as often high as low. MgO's was about 3 eV too low, and that of an oxide of Al and Ti 1.5 eV too high. So a change in the barrier for electrons between insulators was no better than predicting none.", "caveats": ["By our own rule, a cell is partly crystallised if its cations' strongest Bragg peak is over half a perfect crystal's. Glassy ones have 0.15 to 0.4 of it, and some lie between.", "The hybrid's gaps of these glasses can miss those of real films by about 2 eV either way. Silica's is 9.9 eV against a measured 8.9 (Afanas'ev and Stesmans, 2000), and MgO's barriers on GaN are 2.3 eV for holes and 0.1 for electrons, against a measured 1.2 and 2.8 (Supardan and colleagues, 2019)."], "quench_ps": 13.8, "partly_crystallised": false, "strongest_bragg_peak_of_the_cations": 0.234, "barriers_ev": {"electrons": 3.403, "holes": 2.75}, "r2scan_gap_at_one_k_point_ev": 0.009, "largest_force_left_ev_angstrom": 0.046, "structure_from_learned_potential": {"lattice_angstrom": [[9.228, 5.328, 0.0], [-9.228, 5.328, 0.0], [0.0, 0.0, 45.849]], "sites_fractional": [["Si", 0.001, 0.5167, 0.5998], ["Si", 0.1754, 0.8356, 0.5969], ["Si", 0.0052, 0.002, 0.5978], ["Si", 0.1684, 0.3378, 0.5962], ["Si", 0.3247, 0.6644, 0.5964], ["Si", 0.3273, 0.1652, 0.5982], ["Si", 0.5007, 0.5044, 0.5967], ["Si", 0.6615, 0.8269, 0.5975], ["Si", 0.5011, 0.9963, 0.5995], ["Si", 0.6635, 0.3318, 0.6001], ["Si", 0.8338, 0.668, 0.5969], ["Si", 0.8355, 0.1706, 0.599], ["C", 0.1647, 0.6683, 0.5814], ["C", 0.3388, 0.0051, 0.5844], ["C", 0.1655, 0.1686, 0.5827], ["C", 0.3344, 0.5025, 0.583], ["C", 0.4978, 0.8314, 0.584], ["C", 0.4976, 0.3331, 0.5858], ["C", 0.6687, 0.6674, 0.5827], ["C", 0.8328, 0.9993, 0.5861], ["C", 0.6665, 0.1666, 0.5855], ["C", 0.8284, 0.498, 0.5848], ["C", 0.0037, 0.8348, 0.5843], ["C", 0.9999, 0.3407, 0.5857], ["Si", 0.1658, 0.6665, 0.542], ["Si", 0.3347, 0.001, 0.5432], ["Si", 0.1665, 0.1668, 0.5424], ["Si", 0.3335, 0.5005, 0.5424], ["Si", 0.4993, 0.8332, 0.543], ["Si", 0.4997, 0.3329, 0.5435], ["Si", 0.6671, 0.6668, 0.5423], ["Si", 0.8332, 1.0, 0.5436], ["Si", 0.6665, 0.1668, 0.5437], ["Si", 0.8325, 0.499, 0.5434], ["Si", 0.0009, 0.8336, 0.543], ["Si", 0.9998, 0.3354, 0.5437], ["C", 0.1667, 0.5, 0.5292], ["C", 0.3333, 0.8333, 0.5292], ["C", 0.1667, 1.0, 0.5292], ["C", 0.3333, 0.3333, 0.5292], ["C", 0.5, 0.6667, 0.5292], ["C", 0.5, 0.1667, 0.5292], ["C", 0.6667, 0.5, 0.5292], ["C", 0.8333, 0.8333, 0.5292], ["C", 0.6667, 1.0, 0.5292], ["C", 0.8333, 0.3333, 0.5292], ["C", 0.0, 0.6667, 0.5292], ["C", 0.0, 0.1667, 0.5292], ["Si", 0.1667, 0.5, 0.4879], ["Si", 0.3333, 0.8333, 0.4879], ["Si", 0.1667, 1.0, 0.4879], ["Si", 0.3333, 0.3333, 0.4879], ["Si", 0.5, 0.6667, 0.4879], ["Si", 0.5, 0.1667, 0.4879], ["Si", 0.6667, 0.5, 0.4879], ["Si", 0.8333, 0.8333, 0.4879], ["Si", 0.6667, 1.0, 0.4879], ["Si", 0.8333, 0.3333, 0.4879], ["Si", 0.0, 0.6667, 0.4879], ["Si", 0.0, 0.1667, 0.4879], ["C", 0.1667, 0.6667, 0.4741], ["C", 0.3333, 0.0, 0.4741], ["C", 0.1667, 0.1667, 0.4741], ["C", 0.3333, 0.5, 0.4741], ["C", 0.5, 0.8333, 0.4741], ["C", 0.5, 0.3333, 0.4741], ["C", 0.6667, 0.6667, 0.4741], ["C", 0.8333, 0.0, 0.4741], ["C", 0.6667, 0.1667, 0.4741], ["C", 0.8333, 0.5, 0.4741], ["C", 0.0, 0.8333, 0.4741], ["C", 0.0, 0.3333, 0.4741], ["Si", 0.1667, 0.6667, 0.4329], ["Si", 0.3333, 0.0, 0.4329], ["Si", 0.1667, 0.1667, 0.4329], ["Si", 0.3333, 0.5, 0.4329], ["Si", 0.5, 0.8333, 0.4329], ["Si", 0.5, 0.3333, 0.4329], ["Si", 0.6667, 0.6667, 0.4329], ["Si", 0.8333, 0.0, 0.4329], ["Si", 0.6667, 0.1667, 0.4329], ["Si", 0.8333, 0.5, 0.4329], ["Si", 0.0, 0.8333, 0.4329], ["Si", 0.0, 0.3333, 0.4329], ["C", 1.0, 0.5, 0.4193], ["C", 0.1667, 0.8333, 0.4193], ["C", 0.0, 0.0, 0.4193], ["C", 0.1667, 0.3333, 0.4193], ["C", 0.3333, 0.6667, 0.4193], ["C", 0.3333, 0.1667, 0.4193], ["C", 0.5, 0.5, 0.4193], ["C", 0.6667, 0.8333, 0.4193], ["C", 0.5, 1.0, 0.4193], ["C", 0.6667, 0.3333, 0.4193], ["C", 0.8333, 0.6667, 0.4193], ["C", 0.8333, 0.1667, 0.4193], ["Si", 1.0, 0.5, 0.378], ["Si", 0.1667, 0.8333, 0.378], ["Si", 0.0, 0.0, 0.378], ["Si", 0.1667, 0.3333, 0.378], ["Si", 0.3333, 0.6667, 0.378], ["Si", 0.3333, 0.1667, 0.378], ["Si", 0.5, 0.5, 0.378], ["Si", 0.6667, 0.8333, 0.378], ["Si", 0.5, 1.0, 0.378], ["Si", 0.6667, 0.3333, 0.378], ["Si", 0.8333, 0.6667, 0.378], ["Si", 0.8333, 0.1667, 0.378], ["C", 0.1667, 0.6667, 0.3643], ["C", 0.3333, 0.0, 0.3643], ["C", 0.1667, 0.1667, 0.3643], ["C", 0.3333, 0.5, 0.3643], ["C", 0.5, 0.8333, 0.3643], ["C", 0.5, 0.3333, 0.3643], ["C", 0.6667, 0.6667, 0.3643], ["C", 0.8333, 0.0, 0.3643], ["C", 0.6667, 0.1667, 0.3643], ["C", 0.8333, 0.5, 0.3643], ["C", 0.0, 0.8333, 0.3643], ["C", 0.0, 0.3333, 0.3643], ["H", 0.1667, 0.6667, 0.3409], ["H", 0.3333, 0.0, 0.3409], ["H", 0.1667, 0.1667, 0.3409], ["H", 0.3333, 0.5, 0.3409], ["H", 0.5, 0.8333, 0.3409], ["H", 0.5, 0.3333, 0.3409], ["H", 0.6667, 0.6667, 0.3409], ["H", 0.8333, 0.0, 0.3409], ["H", 0.6667, 0.1667, 0.3409], ["H", 0.8333, 0.5, 0.3409], ["H", 0.0, 0.8333, 0.3409], ["H", 0.0, 0.3333, 0.3409], ["Si", 0.9924, 0.4993, 0.9989], ["Si", 0.1642, 0.8355, 0.0004], ["Si", 0.0002, 0.0009, 0.002], ["Si", 0.1605, 0.3319, 0.0005], ["Si", 0.3349, 0.6701, 0.9997], ["Si", 0.3341, 0.172, 0.9978], ["Si", 0.5026, 0.5055, 0.9959], ["Si", 0.6644, 0.8358, 0.0005], ["Si", 0.5001, 0.0007, 0.0009], ["Si", 0.6635, 0.3343, 0.0013], ["Si", 0.8317, 0.67, 0.0017], ["Si", 0.8353, 0.172, 0.9998], ["C", 0.1636, 0.6662, 0.0121], ["C", 0.3329, 0.0033, 0.0127], ["C", 0.1676, 0.1687, 0.0138], ["C", 0.3315, 0.5003, 0.0121], ["C", 0.4985, 0.8344, 0.0154], ["C", 0.4982, 0.3362, 0.0129], ["C", 0.6656, 0.6701, 0.0138], ["C", 0.8334, 0.0037, 0.0134], ["C", 0.6667, 0.1676, 0.0141], ["C", 0.8306, 0.502, 0.0144], ["C", 0.0001, 0.835, 0.0159], ["C", 0.9985, 0.3376, 0.0146], ["Si", 0.1658, 0.666, 0.0542], ["Si", 0.3332, 0.001, 0.0544], ["Si", 0.1676, 0.1672, 0.0548], ["Si", 0.3335, 0.5002, 0.0538], ["Si", 0.4997, 0.8332, 0.0554], ["Si", 0.4992, 0.3341, 0.0541], ["Si", 0.6658, 0.6668, 0.0546], ["Si", 0.8331, 0.0007, 0.0548], ["Si", 0.6669, 0.1665, 0.055], ["Si", 0.833, 0.5003, 0.0551], ["Si", 0.0001, 0.8335, 0.0558], ["Si", 0.9998, 0.3345, 0.0551], ["C", 0.1667, 0.5, 0.0685], ["C", 0.3333, 0.8333, 0.0685], ["C", 0.1667, 1.0, 0.0685], ["C", 0.3333, 0.3333, 0.0685], ["C", 0.5, 0.6667, 0.0685], ["C", 0.5, 0.1667, 0.0685], ["C", 0.6667, 0.5, 0.0685], ["C", 0.8333, 0.8333, 0.0685], ["C", 0.6667, 1.0, 0.0685], ["C", 0.8333, 0.3333, 0.0685], ["C", 0.0, 0.6667, 0.0685], ["C", 0.0, 0.1667, 0.0685], ["Si", 0.1667, 0.5, 0.1098], ["Si", 0.3333, 0.8333, 0.1098], ["Si", 0.1667, 1.0, 0.1098], ["Si", 0.3333, 0.3333, 0.1098], ["Si", 0.5, 0.6667, 0.1098], ["Si", 0.5, 0.1667, 0.1098], ["Si", 0.6667, 0.5, 0.1098], ["Si", 0.8333, 0.8333, 0.1098], ["Si", 0.6667, 1.0, 0.1098], ["Si", 0.8333, 0.3333, 0.1098], ["Si", 0.0, 0.6667, 0.1098], ["Si", 0.0, 0.1667, 0.1098], ["C", 0.1667, 0.6667, 0.1236], ["C", 0.3333, 0.0, 0.1236], ["C", 0.1667, 0.1667, 0.1236], ["C", 0.3333, 0.5, 0.1236], ["C", 0.5, 0.8333, 0.1236], ["C", 0.5, 0.3333, 0.1236], ["C", 0.6667, 0.6667, 0.1236], ["C", 0.8333, 0.0, 0.1236], ["C", 0.6667, 0.1667, 0.1236], ["C", 0.8333, 0.5, 0.1236], ["C", 0.0, 0.8333, 0.1236], ["C", 0.0, 0.3333, 0.1236], ["Si", 0.1667, 0.6667, 0.1648], ["Si", 0.3333, 0.0, 0.1648], ["Si", 0.1667, 0.1667, 0.1648], ["Si", 0.3333, 0.5, 0.1648], ["Si", 0.5, 0.8333, 0.1648], ["Si", 0.5, 0.3333, 0.1648], ["Si", 0.6667, 0.6667, 0.1648], ["Si", 0.8333, 0.0, 0.1648], ["Si", 0.6667, 0.1667, 0.1648], ["Si", 0.8333, 0.5, 0.1648], ["Si", 0.0, 0.8333, 0.1648], ["Si", 0.0, 0.3333, 0.1648], ["C", 1.0, 0.5, 0.1784], ["C", 0.1667, 0.8333, 0.1784], ["C", 0.0, 0.0, 0.1784], ["C", 0.1667, 0.3333, 0.1784], ["C", 0.3333, 0.6667, 0.1784], ["C", 0.3333, 0.1667, 0.1784], ["C", 0.5, 0.5, 0.1784], ["C", 0.6667, 0.8333, 0.1784], ["C", 0.5, 1.0, 0.1784], ["C", 0.6667, 0.3333, 0.1784], ["C", 0.8333, 0.6667, 0.1784], ["C", 0.8333, 0.1667, 0.1784], ["Si", 1.0, 0.5, 0.2197], ["Si", 0.1667, 0.8333, 0.2197], ["Si", 0.0, 0.0, 0.2197], ["Si", 0.1667, 0.3333, 0.2197], ["Si", 0.3333, 0.6667, 0.2197], ["Si", 0.3333, 0.1667, 0.2197], ["Si", 0.5, 0.5, 0.2197], ["Si", 0.6667, 0.8333, 0.2197], ["Si", 0.5, 1.0, 0.2197], ["Si", 0.6667, 0.3333, 0.2197], ["Si", 0.8333, 0.6667, 0.2197], ["Si", 0.8333, 0.1667, 0.2197], ["C", 0.1667, 0.6667, 0.2334], ["C", 0.3333, 0.0, 0.2334], ["C", 0.1667, 0.1667, 0.2334], ["C", 0.3333, 0.5, 0.2334], ["C", 0.5, 0.8333, 0.2334], ["C", 0.5, 0.3333, 0.2334], ["C", 0.6667, 0.6667, 0.2334], ["C", 0.8333, 0.0, 0.2334], ["C", 0.6667, 0.1667, 0.2334], ["C", 0.8333, 0.5, 0.2334], ["C", 0.0, 0.8333, 0.2334], ["C", 0.0, 0.3333, 0.2334], ["H", 0.1667, 0.6667, 0.2568], ["H", 0.3333, 0.0, 0.2568], ["H", 0.1667, 0.1667, 0.2568], ["H", 0.3333, 0.5, 0.2568], ["H", 0.5, 0.8333, 0.2568], ["H", 0.5, 0.3333, 0.2568], ["H", 0.6667, 0.6667, 0.2568], ["H", 0.8333, 0.0, 0.2568], ["H", 0.6667, 0.1667, 0.2568], ["H", 0.8333, 0.5, 0.2568], ["H", 0.0, 0.8333, 0.2568], ["H", 0.0, 0.3333, 0.2568], ["N", 0.0189, 0.5849, 0.6353], ["O", 0.2447, 0.0743, 0.9162], ["O", 0.2966, 0.1537, 0.6337], ["B", 0.1433, 0.3072, 0.6592], ["O", 0.1146, 0.885, 0.8706], ["O", 0.2949, 0.7664, 0.7211], ["O", 0.8164, 0.6193, 0.7663], ["O", 0.3055, 0.7511, 0.8258], ["Si", 0.2047, 0.6389, 0.8513], ["O", 0.4451, 0.9325, 0.7836], ["O", 0.0221, 0.283, 0.9207], ["O", 0.7704, 0.4409, 0.8027], ["B", 0.5824, 0.1375, 0.8482], ["O", 0.9983, 0.9823, 0.9666], ["Si", 0.6689, 0.5979, 0.6979], ["Si", 0.7486, 0.9387, 0.7874], ["O", 0.6395, 0.7925, 0.6327], ["O", 0.3576, 0.7017, 0.9645], ["N", 0.5805, 0.5596, 0.7313], ["O", 0.9765, 0.8389, 0.9198], ["O", 0.5033, 0.9867, 0.9654], ["O", 0.4504, 0.5882, 0.9057], ["O", 0.2101, 0.8326, 0.6312], ["O", 0.1079, 0.2873, 0.7721], ["O", 0.1083, 0.3548, 0.8744], ["Si", 0.3573, 0.911, 0.8134], ["O", 0.5152, 0.6135, 0.8368], ["B", 0.5472, 0.9382, 0.6606], ["O", 0.4095, 0.3253, 0.9188], ["O", 0.0787, 0.9197, 0.7128], ["O", 0.6663, 0.547, 0.9071], ["B", 0.7434, 0.2328, 0.8911], ["O", 0.959, 0.4796, 0.9632], ["O", 0.2881, 0.6519, 0.6308], ["O", 0.7078, 0.4845, 0.6832], ["O", 0.0052, 0.3137, 0.725], ["O", 0.8446, 0.1805, 0.6345], ["B", 0.3347, 0.8182, 0.6911], ["B", 0.1865, 0.6928, 0.642], ["O", 0.6043, 0.2198, 0.7804], ["B", 0.5772, 0.763, 0.838], ["O", 0.0601, 0.6513, 0.8552], ["O", 0.8697, 0.663, 0.875], ["B", 0.7425, 0.5388, 0.7896], ["O", 0.6884, 0.229, 0.8294], ["Si", 0.2857, 0.2634, 0.8336], ["O", 0.656, 0.3235, 0.6359], ["Si", 0.1599, 0.0431, 0.8851], ["O", 0.5118, 0.529, 0.632], ["B", 0.3325, 0.1968, 0.9325], ["Si", 0.5703, 0.0671, 0.7654], ["O", 0.6842, 0.028, 0.6714], ["B", 0.1675, 0.432, 0.8497], ["O", 0.5204, 0.2209, 0.6878], ["B", 0.7656, 0.6647, 0.8927], ["O", 0.3341, 0.1764, 0.9625], ["O", 0.5083, 0.8529, 0.9172], ["Si", 0.9719, 0.3766, 0.6955], ["B", 0.9925, 0.2844, 0.8919], ["O", 0.7659, 0.3138, 0.9161], ["O", 0.0028, 0.5369, 0.7044], ["Si", 0.6711, 0.3279, 0.6717], ["O", 0.218, 0.9201, 0.8025], ["B", 0.582, 0.6595, 0.6464], ["Si", 0.5122, 0.4999, 0.9252], ["B", 0.7783, 0.1606, 0.661], ["O", 0.2921, 0.6901, 0.8823], ["B", 0.3065, 0.6705, 0.7378], ["O", 0.3078, 0.418, 0.7316], ["O", 0.6112, 0.163, 0.8776], ["Si", 0.5038, 0.8444, 0.9517], ["B", 0.9103, 0.8961, 0.9021], ["O", 0.5131, 0.9838, 0.6346], ["B", 0.5374, 0.515, 0.8221], ["N", 0.108, 0.0099, 0.7642], ["O", 0.1408, 0.8361, 0.9649], ["O", 0.8392, 0.6739, 0.6328], ["O", 0.8565, 0.2226, 0.8802], ["O", 0.7713, 0.8001, 0.895], ["B", 0.1608, 0.0091, 0.7347], ["O", 0.3054, 0.1054, 0.7294], ["O", 0.6478, 0.847, 0.9653], ["Si", 0.4209, 0.0864, 0.7091], ["O", 0.437, 0.6722, 0.74], ["B", 0.0147, 0.7379, 0.8674], ["O", 0.7081, 0.0456, 0.7702], ["O", 0.1266, 0.3028, 0.9655], ["N", 0.8062, 0.286, 0.6793], ["O", 0.4582, 0.8261, 0.6778], ["O", 0.1547, 0.1927, 0.6699], ["Si", 0.1525, 0.3949, 0.7446], ["B", 0.1881, 0.0195, 0.7913], ["Si", 0.7431, 0.6948, 0.7466], ["O", 0.5578, 0.8129, 0.8639], ["O", 0.334, 0.9501, 0.6884], ["O", 0.2273, 0.3788, 0.8311], ["O", 0.0353, 0.0178, 0.6333], ["B", 0.1651, 0.1181, 0.646], ["O", 0.8548, 0.6927, 0.9666], ["B", 0.6858, 0.2944, 0.804], ["O", 0.4493, 0.0302, 0.8387], ["Si", 0.8124, 0.3314, 0.9497], ["O", 0.2012, 0.6955, 0.6743], ["O", 0.6402, 0.5673, 0.801], ["Si", 0.0719, 0.1305, 0.783], ["Si", 0.9959, 0.8372, 0.9538], ["O", 0.0946, 0.3836, 0.6737], ["O", 0.7402, 0.8211, 0.7647], ["O", 0.6514, 0.8587, 0.8161], ["N", 0.1998, 0.1414, 0.8073], ["B", 0.0647, 0.6527, 0.6866], ["O", 0.1883, 0.5587, 0.7521], ["N", 0.8564, 0.2025, 0.9623], ["B", 0.945, 0.6612, 0.6479], ["O", 0.6748, 0.3258, 0.9661], ["O", 0.2565, 0.1784, 0.8642], ["B", 0.4396, 0.5469, 0.7344], ["O", 0.5304, 0.0717, 0.7321], ["Si", 0.4542, 0.7293, 0.8919], ["B", 0.963, 0.801, 0.7006], ["O", 0.1848, 0.3442, 0.631], ["N", 0.5185, 0.5236, 0.9607], ["O", 0.9992, 0.0301, 0.8909], ["N", 0.9907, 0.7262, 0.6764], ["O", 0.9134, 0.0455, 0.798], ["O", 0.4603, 0.3698, 0.8286], ["N", 0.823, 0.7382, 0.713], ["B", 0.0021, 0.2571, 0.9495], ["O", 0.5938, 0.6555, 0.6755]]}, "structure_after_r2scan": {"lattice_angstrom": [[9.228, 5.328, 0.0], [-9.228, 5.328, 0.0], [0.0, 0.0, 45.849]], "sites_fractional": [["Si", 0.0008, 0.5124, 0.5989], ["Si", 0.1753, 0.8337, 0.5967], ["Si", 0.0053, 0.9999, 0.5976], ["Si", 0.1694, 0.3359, 0.5963], ["Si", 0.3263, 0.6624, 0.5959], ["Si", 0.3281, 0.1634, 0.5981], ["Si", 0.5012, 0.5028, 0.597], ["Si", 0.6622, 0.8251, 0.5975], ["Si", 0.5019, 0.9939, 0.5993], ["Si", 0.6637, 0.3284, 0.6001], ["Si", 0.8344, 0.6663, 0.5969], ["Si", 0.8359, 0.1678, 0.5988], ["C", 0.1655, 0.6667, 0.5812], ["C", 0.3391, 0.0032, 0.5845], ["C", 0.1658, 0.1669, 0.5827], ["C", 0.3349, 0.5003, 0.583], ["C", 0.4985, 0.8293, 0.5839], ["C", 0.4984, 0.3316, 0.586], ["C", 0.6693, 0.6656, 0.583], ["C", 0.8333, 0.9973, 0.586], ["C", 0.667, 0.1644, 0.5854], ["C", 0.8282, 0.4958, 0.5848], ["C", 0.0036, 0.8327, 0.5843], ["C", 0.0007, 0.338, 0.5855], ["Si", 0.1659, 0.6662, 0.5417], ["Si", 0.3349, 0.0008, 0.5432], ["Si", 0.1667, 0.1667, 0.5424], ["Si", 0.3338, 0.5003, 0.5424], ["Si", 0.4996, 0.8328, 0.5429], ["Si", 0.4998, 0.3328, 0.5436], ["Si", 0.6674, 0.6666, 0.5425], ["Si", 0.8333, 0.9994, 0.5436], ["Si", 0.6667, 0.1664, 0.5437], ["Si", 0.8323, 0.4987, 0.5433], ["Si", 0.001, 0.8333, 0.543], ["Si", 0.0, 0.3351, 0.5435], ["C", 0.1667, 0.5, 0.5292], ["C", 0.3333, 0.8333, 0.5292], ["C", 0.1667, 1.0, 0.5292], ["C", 0.3333, 0.3333, 0.5292], ["C", 0.5, 0.6667, 0.5292], ["C", 0.5, 0.1667, 0.5292], ["C", 0.6667, 0.5, 0.5292], ["C", 0.8333, 0.8333, 0.5292], ["C", 0.6667, 1.0, 0.5292], ["C", 0.8333, 0.3333, 0.5292], ["C", 0.0, 0.6667, 0.5292], ["C", 0.0, 0.1667, 0.5292], ["Si", 0.1667, 0.5, 0.4879], ["Si", 0.3333, 0.8333, 0.4879], ["Si", 0.1667, 1.0, 0.4879], ["Si", 0.3333, 0.3333, 0.4879], ["Si", 0.5, 0.6667, 0.4879], ["Si", 0.5, 0.1667, 0.4879], ["Si", 0.6667, 0.5, 0.4879], ["Si", 0.8333, 0.8333, 0.4879], ["Si", 0.6667, 1.0, 0.4879], ["Si", 0.8333, 0.3333, 0.4879], ["Si", 0.0, 0.6667, 0.4879], ["Si", 0.0, 0.1667, 0.4879], ["C", 0.1667, 0.6667, 0.4741], ["C", 0.3333, 0.0, 0.4741], ["C", 0.1667, 0.1667, 0.4741], ["C", 0.3333, 0.5, 0.4741], ["C", 0.5, 0.8333, 0.4741], ["C", 0.5, 0.3333, 0.4741], ["C", 0.6667, 0.6667, 0.4741], ["C", 0.8333, 0.0, 0.4741], ["C", 0.6667, 0.1667, 0.4741], ["C", 0.8333, 0.5, 0.4741], ["C", 0.0, 0.8333, 0.4741], ["C", 0.0, 0.3333, 0.4741], ["Si", 0.1667, 0.6667, 0.4329], ["Si", 0.3333, 0.0, 0.4329], ["Si", 0.1667, 0.1667, 0.4329], ["Si", 0.3333, 0.5, 0.4329], ["Si", 0.5, 0.8333, 0.4329], ["Si", 0.5, 0.3333, 0.4329], ["Si", 0.6667, 0.6667, 0.4329], ["Si", 0.8333, 0.0, 0.4329], ["Si", 0.6667, 0.1667, 0.4329], ["Si", 0.8333, 0.5, 0.4329], ["Si", 0.0, 0.8333, 0.4329], ["Si", 0.0, 0.3333, 0.4329], ["C", 1.0, 0.5, 0.4193], ["C", 0.1667, 0.8333, 0.4193], ["C", 0.0, 0.0, 0.4193], ["C", 0.1667, 0.3333, 0.4193], ["C", 0.3333, 0.6667, 0.4193], ["C", 0.3333, 0.1667, 0.4193], ["C", 0.5, 0.5, 0.4193], ["C", 0.6667, 0.8333, 0.4193], ["C", 0.5, 1.0, 0.4193], ["C", 0.6667, 0.3333, 0.4193], ["C", 0.8333, 0.6667, 0.4193], ["C", 0.8333, 0.1667, 0.4193], ["Si", 1.0, 0.5, 0.378], ["Si", 0.1667, 0.8333, 0.378], ["Si", 0.0, 0.0, 0.378], ["Si", 0.1667, 0.3333, 0.378], ["Si", 0.3333, 0.6667, 0.378], ["Si", 0.3333, 0.1667, 0.378], ["Si", 0.5, 0.5, 0.378], ["Si", 0.6667, 0.8333, 0.378], ["Si", 0.5, 1.0, 0.378], ["Si", 0.6667, 0.3333, 0.378], ["Si", 0.8333, 0.6667, 0.378], ["Si", 0.8333, 0.1667, 0.378], ["C", 0.1667, 0.6667, 0.3643], ["C", 0.3333, 0.0, 0.3643], ["C", 0.1667, 0.1667, 0.3643], ["C", 0.3333, 0.5, 0.3643], ["C", 0.5, 0.8333, 0.3643], ["C", 0.5, 0.3333, 0.3643], ["C", 0.6667, 0.6667, 0.3643], ["C", 0.8333, 0.0, 0.3643], ["C", 0.6667, 0.1667, 0.3643], ["C", 0.8333, 0.5, 0.3643], ["C", 0.0, 0.8333, 0.3643], ["C", 0.0, 0.3333, 0.3643], ["H", 0.1667, 0.6667, 0.3409], ["H", 0.3333, 0.0, 0.3409], ["H", 0.1667, 0.1667, 0.3409], ["H", 0.3333, 0.5, 0.3409], ["H", 0.5, 0.8333, 0.3409], ["H", 0.5, 0.3333, 0.3409], ["H", 0.6667, 0.6667, 0.3409], ["H", 0.8333, 0.0, 0.3409], ["H", 0.6667, 0.1667, 0.3409], ["H", 0.8333, 0.5, 0.3409], ["H", 0.0, 0.8333, 0.3409], ["H", 0.0, 0.3333, 0.3409], ["Si", 0.9935, 0.4983, 0.9987], ["Si", 0.1645, 0.834, 0.0003], ["Si", 0.0001, 0.9997, 0.0018], ["Si", 0.1608, 0.3301, 0.0004], ["Si", 0.3345, 0.6689, 0.9997], ["Si", 0.333, 0.1685, 0.9984], ["Si", 0.5018, 0.5027, 0.9972], ["Si", 0.6646, 0.8345, 0.0005], ["Si", 0.5006, 0.9996, 0.0006], ["Si", 0.6656, 0.3328, 0.0006], ["Si", 0.8329, 0.6686, 0.0016], ["Si", 0.8371, 0.171, 0.9992], ["C", 0.1641, 0.6652, 0.0119], ["C", 0.3334, 0.0014, 0.0127], ["C", 0.1675, 0.1671, 0.0138], ["C", 0.3318, 0.499, 0.0119], ["C", 0.4988, 0.8333, 0.0152], ["C", 0.4991, 0.3331, 0.0127], ["C", 0.6661, 0.6687, 0.0136], ["C", 0.8332, 0.0021, 0.0131], ["C", 0.6674, 0.1662, 0.0136], ["C", 0.8309, 0.5006, 0.014], ["C", 0.0002, 0.8339, 0.0157], ["C", 0.9993, 0.3365, 0.0144], ["Si", 0.1658, 0.6657, 0.0542], ["Si", 0.3333, 0.0004, 0.0544], ["Si", 0.1674, 0.1667, 0.0548], ["Si", 0.3332, 0.4999, 0.054], ["Si", 0.4998, 0.8332, 0.0554], ["Si", 0.4997, 0.3339, 0.0543], ["Si", 0.6658, 0.6664, 0.0548], ["Si", 0.8331, 0.0007, 0.0547], ["Si", 0.6672, 0.1664, 0.0547], ["Si", 0.8332, 0.5001, 0.0549], ["Si", 0.0002, 0.8333, 0.0557], ["Si", 0.9998, 0.3343, 0.0549], ["C", 0.1667, 0.5, 0.0685], ["C", 0.3333, 0.8333, 0.0685], ["C", 0.1667, 1.0, 0.0685], ["C", 0.3333, 0.3333, 0.0685], ["C", 0.5, 0.6667, 0.0685], ["C", 0.5, 0.1667, 0.0685], ["C", 0.6667, 0.5, 0.0685], ["C", 0.8333, 0.8333, 0.0685], ["C", 0.6667, 1.0, 0.0685], ["C", 0.8333, 0.3333, 0.0685], ["C", 0.0, 0.6667, 0.0685], ["C", 0.0, 0.1667, 0.0685], ["Si", 0.1667, 0.5, 0.1098], ["Si", 0.3333, 0.8333, 0.1098], ["Si", 0.1667, 1.0, 0.1098], ["Si", 0.3333, 0.3333, 0.1098], ["Si", 0.5, 0.6667, 0.1098], ["Si", 0.5, 0.1667, 0.1098], ["Si", 0.6667, 0.5, 0.1098], ["Si", 0.8333, 0.8333, 0.1098], ["Si", 0.6667, 1.0, 0.1098], ["Si", 0.8333, 0.3333, 0.1098], ["Si", 0.0, 0.6667, 0.1098], ["Si", 0.0, 0.1667, 0.1098], ["C", 0.1667, 0.6667, 0.1236], ["C", 0.3333, 0.0, 0.1236], ["C", 0.1667, 0.1667, 0.1236], ["C", 0.3333, 0.5, 0.1236], ["C", 0.5, 0.8333, 0.1236], ["C", 0.5, 0.3333, 0.1236], ["C", 0.6667, 0.6667, 0.1236], ["C", 0.8333, 0.0, 0.1236], ["C", 0.6667, 0.1667, 0.1236], ["C", 0.8333, 0.5, 0.1236], ["C", 0.0, 0.8333, 0.1236], ["C", 0.0, 0.3333, 0.1236], ["Si", 0.1667, 0.6667, 0.1648], ["Si", 0.3333, 0.0, 0.1648], ["Si", 0.1667, 0.1667, 0.1648], ["Si", 0.3333, 0.5, 0.1648], ["Si", 0.5, 0.8333, 0.1648], ["Si", 0.5, 0.3333, 0.1648], ["Si", 0.6667, 0.6667, 0.1648], ["Si", 0.8333, 0.0, 0.1648], ["Si", 0.6667, 0.1667, 0.1648], ["Si", 0.8333, 0.5, 0.1648], ["Si", 0.0, 0.8333, 0.1648], ["Si", 0.0, 0.3333, 0.1648], ["C", 1.0, 0.5, 0.1784], ["C", 0.1667, 0.8333, 0.1784], ["C", 0.0, 0.0, 0.1784], ["C", 0.1667, 0.3333, 0.1784], ["C", 0.3333, 0.6667, 0.1784], ["C", 0.3333, 0.1667, 0.1784], ["C", 0.5, 0.5, 0.1784], ["C", 0.6667, 0.8333, 0.1784], ["C", 0.5, 1.0, 0.1784], ["C", 0.6667, 0.3333, 0.1784], ["C", 0.8333, 0.6667, 0.1784], ["C", 0.8333, 0.1667, 0.1784], ["Si", 1.0, 0.5, 0.2197], ["Si", 0.1667, 0.8333, 0.2197], ["Si", 0.0, 0.0, 0.2197], ["Si", 0.1667, 0.3333, 0.2197], ["Si", 0.3333, 0.6667, 0.2197], ["Si", 0.3333, 0.1667, 0.2197], ["Si", 0.5, 0.5, 0.2197], ["Si", 0.6667, 0.8333, 0.2197], ["Si", 0.5, 1.0, 0.2197], ["Si", 0.6667, 0.3333, 0.2197], ["Si", 0.8333, 0.6667, 0.2197], ["Si", 0.8333, 0.1667, 0.2197], ["C", 0.1667, 0.6667, 0.2334], ["C", 0.3333, 0.0, 0.2334], ["C", 0.1667, 0.1667, 0.2334], ["C", 0.3333, 0.5, 0.2334], ["C", 0.5, 0.8333, 0.2334], ["C", 0.5, 0.3333, 0.2334], ["C", 0.6667, 0.6667, 0.2334], ["C", 0.8333, 0.0, 0.2334], ["C", 0.6667, 0.1667, 0.2334], ["C", 0.8333, 0.5, 0.2334], ["C", 0.0, 0.8333, 0.2334], ["C", 0.0, 0.3333, 0.2334], ["H", 0.1667, 0.6667, 0.2568], ["H", 0.3333, 0.0, 0.2568], ["H", 0.1667, 0.1667, 0.2568], ["H", 0.3333, 0.5, 0.2568], ["H", 0.5, 0.8333, 0.2568], ["H", 0.5, 0.3333, 0.2568], ["H", 0.6667, 0.6667, 0.2568], ["H", 0.8333, 0.0, 0.2568], ["H", 0.6667, 0.1667, 0.2568], ["H", 0.8333, 0.5, 0.2568], ["H", 0.0, 0.8333, 0.2568], ["H", 0.0, 0.3333, 0.2568], ["N", 0.0202, 0.5817, 0.635], ["O", 0.2485, 0.0658, 0.917], ["O", 0.297, 0.1494, 0.6336], ["B", 0.1463, 0.304, 0.6593], ["O", 0.1257, 0.8663, 0.8726], ["O", 0.3044, 0.7503, 0.7209], ["O", 0.8151, 0.5806, 0.7657], ["O", 0.3049, 0.7292, 0.8259], ["Si", 0.2053, 0.6192, 0.852], ["O", 0.4466, 0.9123, 0.784], ["O", 0.0354, 0.2657, 0.9197], ["O", 0.7899, 0.4165, 0.804], ["B", 0.5852, 0.1165, 0.85], ["O", 0.9984, 0.9815, 0.9663], ["Si", 0.6698, 0.5871, 0.6981], ["Si", 0.7532, 0.9126, 0.7884], ["O", 0.6413, 0.7906, 0.6329], ["O", 0.3579, 0.6967, 0.9643], ["N", 0.5812, 0.5399, 0.7313], ["O", 0.9784, 0.8377, 0.9199], ["O", 0.5047, 0.9831, 0.9649], ["O", 0.4545, 0.5813, 0.9069], ["O", 0.2081, 0.8256, 0.631], ["O", 0.1064, 0.271, 0.7725], ["O", 0.0598, 0.3173, 0.8701], ["Si", 0.3609, 0.8914, 0.8142], ["O", 0.5335, 0.5964, 0.8394], ["B", 0.5492, 0.9312, 0.6598], ["O", 0.4122, 0.3182, 0.9195], ["O", 0.0833, 0.9047, 0.7141], ["O", 0.6712, 0.5393, 0.9079], ["B", 0.7349, 0.205, 0.8939], ["O", 0.9608, 0.4784, 0.9627], ["O", 0.2882, 0.6471, 0.6303], ["O", 0.7081, 0.4774, 0.6817], ["O", 0.0074, 0.3026, 0.7251], ["O", 0.8475, 0.1759, 0.6343], ["B", 0.3433, 0.8069, 0.6915], ["B", 0.1892, 0.6877, 0.642], ["O", 0.6222, 0.1969, 0.7822], ["B", 0.5854, 0.7441, 0.8394], ["O", 0.0614, 0.6331, 0.855], ["O", 0.8785, 0.648, 0.8772], ["B", 0.7576, 0.5125, 0.7915], ["O", 0.6981, 0.2051, 0.832], ["Si", 0.2956, 0.2504, 0.835], ["O", 0.6563, 0.3138, 0.6359], ["Si", 0.168, 0.0264, 0.8855], ["O", 0.5128, 0.5282, 0.6323], ["B", 0.3335, 0.1882, 0.9333], ["Si", 0.5772, 0.0439, 0.7663], ["O", 0.684, 0.0249, 0.671], ["B", 0.159, 0.4098, 0.8511], ["O", 0.5264, 0.2114, 0.6889], ["B", 0.7731, 0.6553, 0.8931], ["O", 0.3347, 0.1727, 0.963], ["O", 0.5092, 0.8464, 0.9171], ["Si", 0.9756, 0.3698, 0.6961], ["B", 0.9739, 0.2434, 0.8927], ["O", 0.7768, 0.3126, 0.915], ["O", 0.0076, 0.5308, 0.705], ["Si", 0.6731, 0.3195, 0.6717], ["O", 0.2248, 0.9083, 0.8039], ["B", 0.5857, 0.6579, 0.6469], ["Si", 0.5173, 0.4922, 0.9249], ["B", 0.7818, 0.1566, 0.6608], ["O", 0.2932, 0.6751, 0.8828], ["B", 0.3131, 0.6552, 0.7385], ["O", 0.3074, 0.4012, 0.732], ["O", 0.6051, 0.1461, 0.8794], ["Si", 0.5035, 0.84, 0.9517], ["B", 0.915, 0.8886, 0.9003], ["O", 0.5125, 0.9775, 0.6344], ["B", 0.5563, 0.4984, 0.8245], ["N", 0.118, 0.0, 0.7652], ["O", 0.1403, 0.8341, 0.9648], ["O", 0.8408, 0.6698, 0.633], ["O", 0.8284, 0.1574, 0.8873], ["O", 0.7771, 0.7894, 0.8928], ["B", 0.1682, 0.9958, 0.7358], ["O", 0.3115, 0.0917, 0.73], ["O", 0.6454, 0.8369, 0.965], ["Si", 0.4305, 0.0757, 0.7103], ["O", 0.442, 0.6545, 0.7416], ["B", 0.022, 0.7205, 0.8689], ["O", 0.7072, 0.0091, 0.7688], ["O", 0.131, 0.3024, 0.9654], ["N", 0.812, 0.2832, 0.6789], ["O", 0.4622, 0.8141, 0.6763], ["O", 0.156, 0.1886, 0.6698], ["Si", 0.1533, 0.3803, 0.7452], ["B", 0.196, 0.0078, 0.7928], ["Si", 0.7457, 0.6652, 0.748], ["O", 0.558, 0.7968, 0.8641], ["O", 0.3441, 0.9397, 0.6894], ["O", 0.236, 0.3638, 0.8353], ["O", 0.0363, 0.0141, 0.6331], ["B", 0.1657, 0.1136, 0.6459], ["O", 0.8539, 0.6917, 0.9663], ["B", 0.7018, 0.2703, 0.8061], ["O", 0.4548, 0.01, 0.8393], ["Si", 0.8173, 0.3298, 0.9492], ["O", 0.204, 0.6886, 0.6742], ["O", 0.6671, 0.5508, 0.8052], ["Si", 0.0758, 0.1167, 0.7842], ["Si", 0.996, 0.8364, 0.954], ["O", 0.0995, 0.3818, 0.6741], ["O", 0.7522, 0.7916, 0.7675], ["O", 0.6546, 0.8367, 0.8168], ["N", 0.2062, 0.1315, 0.808], ["B", 0.0709, 0.6456, 0.6872], ["O", 0.192, 0.545, 0.7525], ["N", 0.8611, 0.2006, 0.9612], ["B", 0.9444, 0.6545, 0.648], ["O", 0.6776, 0.3222, 0.9652], ["O", 0.2715, 0.1582, 0.8644], ["B", 0.4405, 0.5279, 0.7354], ["O", 0.5379, 0.0584, 0.7332], ["Si", 0.4561, 0.7207, 0.8925], ["B", 0.9658, 0.7879, 0.7021], ["O", 0.1852, 0.3406, 0.631], ["N", 0.5231, 0.5117, 0.9612], ["O", 0.0074, 0.0176, 0.8875], ["N", 0.9931, 0.7169, 0.6769], ["O", 0.917, 0.0265, 0.7986], ["O", 0.4692, 0.352, 0.8287], ["N", 0.8263, 0.7191, 0.7144], ["B", 0.0073, 0.2505, 0.9488], ["O", 0.6027, 0.6541, 0.676]]}, "definitions": "The barrier for holes is the channel's valence edge less the insulator's, and that for electrons is the insulator's conduction edge less the channel's. By our own rule, the glass's valence edge passes over one filled level for every 20 anions, which in oxides usually puts it 0.2 to 0.7 eV under the highest, and with nitrogen can put it further. Its conduction edge passes over up to as many empty levels that are spread over fewer than ten atoms.", "run_times": ["r²SCAN and HSE06 on the channel's crystal (8 atoms): 8 s on 16 vCPUs (Intel Xeon).", "melt, quench and vibrations of the glass with PET-MAD, 6 runs (131 atoms): 1,328 to 3,482 s each on 4 vCPUs (AMD EPYC, Intel Xeon).", "r²SCAN relaxation of the glass in the DFT code, 6 runs (131 atoms): 194 to 590 s each on 16 vCPUs (Intel Xeon).", "levels of the glass in the DFT code, once with HSE06 and twice with dielectric-dependent PBE0, 6 runs (131 atoms): 362 to 572 s each on 16 vCPUs (Intel Xeon).", "melt and quench of the insulator on the channel with PET-MAD, 10 runs (297 atoms): 783 to 3,584 s each on 16 vCPUs (AMD EPYC, Intel Xeon).", "r²SCAN relaxation of the stack in the DFT code, 10 runs (393 atoms): 177 to 588 s each on 16 vCPUs (Intel Xeon)."]}